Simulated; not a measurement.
{"formula": "C4H5EuN2O7S", "space_group": "P2_1/c", "property": "one free layer's structure and bands, and the energy to peel it off the crystal", "method": {"name": "r²SCAN+rVV10, with HSE06 for the gap that is marked so", "program": "dft", "known_error": "Layers with moments or a Hubbard U are all but untested against measurement, and in our tests of r²SCAN+rVV10 on others its exfoliation energies lay within the wide scatter of measurements for three crystals and 35% under the one measurement for a fourth, the gaps of 11 monolayers were on average a fifth narrower than tunnelling spectra give on a substrate (which itself narrows them), and the ionisation energies of three dichalcogenides were within 0.15 eV of the usual values on a substrate, so that with the narrow gaps their affinities came out 0.4 to 0.6 eV too large, while wide-gap BN's ionisation energy was 1.5 eV too small. Those tests were all without HSE06."}, "notes": ["The layers touch through hydrogen atoms and may be held by hydrogen bonds, which hold none of the crystals in our tests.", "X lies along the layer's a, and Y along its b.", "The f electrons may fill other orbitals in each run in HSE06, which isn't checked, so those gaps are less sure.", "The layer's values leave out spin–orbit coupling.", "The free layer keeps the order of spins that it has within the crystal, and no other was tried.", "Without a Hubbard U, r²SCAN can turn an insulating oxide or halide with moments into a metal, so the real layer may have a much wider gap.", "With f moments and little or no gap, the free layer can settle with other f orbitals filled than the crystal has, which isn't checked directly, and which probably made an exfoliation energy about 75% too large in one test.", "The shortest contact between the crystal's layers is O–H.", "The layer was relaxed with about 14 Å of vacuum between its images, keeping its symmetry, and wasn't tested for distortions or unstable vibrations. Its cell is converged to about 0.3% by its stress, with any steps made between relaxations in fixed cells.", "The space group and the ground state are the bulk crystal's, as are the sizes of the errors in the later notes, though their warnings about the method hold for the layer too.", "The remaining notes are on the crystal's structure and ground state.", "r²SCAN can make the volume of a compound of divalent Eu 5% too small. It also binds trivalent Eu too weakly, by about 0.6 eV for each Eu atom beyond its usual error, in our test against measurement."], "caution": "Some of these results are doubtful; see the notes after them.", "structure": {"free_layer": {"layer_group_in_its_standard_setting": "p2_1/b11", "cell": {"a": 6.472, "b": 12.193, "gamma": 90.0}, "columns": ["element", "x", "y", "height_Å", "moment_within_its_sphere_μB"], "atoms": [["Eu", 0.1317, 0.0621, -1.711, 5.96], ["Eu", 0.3683, 0.5621, -1.711, 5.96], ["Eu", 0.6317, 0.4379, 1.711, 5.96], ["Eu", 0.8683, 0.9379, 1.711, 5.96], ["C", 0.0497, 0.3667, -5.027, 0.0], ["C", 0.4503, 0.8667, -5.027, 0.0], ["C", 0.1199, 0.5439, -4.922, 0.0], ["C", 0.3801, 0.0439, -4.922, 0.0], ["C", 0.1896, 0.3875, -4.034, 0.0], ["C", 0.3104, 0.8875, -4.034, 0.0], ["C", 0.2381, 0.816, -2.938, 0.0], ["C", 0.2619, 0.316, -2.938, 0.0], ["C", 0.7381, 0.684, 2.938, 0.0], ["C", 0.7619, 0.184, 2.938, 0.0], ["C", 0.6896, 0.1125, 4.034, 0.0], ["C", 0.8104, 0.6125, 4.034, 0.0], ["C", 0.6199, 0.9561, 4.922, 0.0], ["C", 0.8801, 0.4561, 4.922, 0.0], ["C", 0.5497, 0.1333, 5.027, 0.0], ["C", 0.9503, 0.6333, 5.027, 0.0], ["O", 0.2203, 0.2156, -3.02, -0.01], ["O", 0.2797, 0.7156, -3.02, -0.01], ["O", 0.7004, 0.5397, -2.816, -0.02], ["O", 0.7996, 0.0397, -2.816, -0.02], ["O", 0.1449, 0.863, -1.99, -0.01], ["O", 0.3551, 0.363, -1.99, -0.01], ["O", 0.6226, 0.877, -1.968, -0.01], ["O", 0.8774, 0.377, -1.968, -0.01], ["O", 0.008, 0.5586, -1.44, -0.02], ["O", 0.492, 0.0586, -1.44, -0.02], ["O", 0.6802, 0.4981, -0.527, -0.02], ["O", 0.8198, 0.9981, -0.527, -0.02], ["O", 0.0366, 0.2167, -0.385, -0.01], ["O", 0.4634, 0.7167, -0.385, -0.01], ["O", 0.5366, 0.2833, 0.385, -0.01], ["O", 0.9634, 0.7833, 0.385, -0.01], ["O", 0.1802, 0.0019, 0.527, -0.02], ["O", 0.3198, 0.5019, 0.527, -0.02], ["O", 0.508, 0.9414, 1.44, -0.02], ["O", 0.992, 0.4414, 1.44, -0.02], ["O", 0.1226, 0.623, 1.968, -0.01], ["O", 0.3774, 0.123, 1.968, -0.01], ["O", 0.6449, 0.637, 1.99, -0.01], ["O", 0.8551, 0.137, 1.99, -0.01], ["O", 0.2004, 0.9603, 2.816, -0.02], ["O", 0.2996, 0.4603, 2.816, -0.02], ["O", 0.7203, 0.2844, 3.02, -0.01], ["O", 0.7797, 0.7844, 3.02, -0.01], ["N", 0.0086, 0.4668, -5.589, 0.0], ["N", 0.4914, 0.9668, -5.589, 0.0], ["N", 0.232, 0.4978, -3.988, 0.0], ["N", 0.268, 0.9978, -3.988, 0.0], ["N", 0.732, 0.0022, 3.988, 0.0], ["N", 0.768, 0.5022, 3.988, 0.0], ["N", 0.5086, 0.0332, 5.589, 0.0], ["N", 0.9914, 0.5332, 5.589, 0.0], ["H", 0.6007, 0.9823, -6.278, 0.0], ["H", 0.8993, 0.4823, -6.278, 0.0], ["H", 0.5298, 0.7927, -5.305, 0.0], ["H", 0.9702, 0.2927, -5.305, 0.0], ["H", 0.1115, 0.6307, -5.119, 0.0], ["H", 0.3885, 0.1307, -5.119, 0.0], ["H", 0.5256, 0.7814, -0.804, 0.0], ["H", 0.9744, 0.2814, -0.804, 0.0], ["H", 0.0345, 0.7968, -0.463, 0.0], ["H", 0.4655, 0.2968, -0.463, 0.0], ["H", 0.5345, 0.7032, 0.463, 0.0], ["H", 0.9655, 0.2032, 0.463, 0.0], ["H", 0.0256, 0.7186, 0.804, 0.0], ["H", 0.4744, 0.2186, 0.804, 0.0], ["H", 0.6115, 0.8693, 5.119, 0.0], ["H", 0.8885, 0.3693, 5.119, 0.0], ["H", 0.0298, 0.7073, 5.305, 0.0], ["H", 0.4702, 0.2073, 5.305, 0.0], ["H", 0.1007, 0.5177, 6.278, 0.0], ["H", 0.3993, 0.0177, 6.278, 0.0], ["S", 0.6758, 0.9908, -1.712, 0.0], ["S", 0.8242, 0.4908, -1.712, 0.0], ["S", 0.1758, 0.5092, 1.712, 0.0], ["S", 0.3242, 0.0092, 1.712, 0.0]], "relaxed_in": "r²SCAN+rVV10"}, "bulk_crystal": {"cell": {"a": 11.147, "b": 6.498, "c": 12.144, "beta": 107.96}, "sites": [["Eu", "4e", 0.1623, 0.1359, 0.1064], ["C", "4e", 0.2798, 0.2223, 0.8924], ["C", "4e", 0.3937, 0.2318, 0.9932], ["C", "4e", 0.4813, 0.7382, -0.0032], ["C", "4e", 0.4954, 0.2232, 0.1754], ["O", "4e", 0.0434, 0.0154, 0.2282], ["O", "4e", 0.0531, 0.6799, 0.5077], ["O", "4e", 0.1304, 0.0062, 0.6003], ["O", "4e", 0.1808, 0.1571, 0.912], ["O", "4e", 0.2005, 0.6174, 0.9419], ["O", "4e", 0.2632, 0.7029, 0.6274], ["O", "4e", 0.2869, 0.222, 0.2955], ["N", "4e", 0.3811, 0.2083, 0.1015], ["N", "4e", 0.4192, 0.7456, 0.8813], ["H", "4e", 0.0347, 0.0622, 0.8059], ["H", "4e", 0.0823, 0.5305, 0.8077], ["H", "4e", 0.325, 0.7257, 0.8455], ["H", "4e", 0.4308, 0.7166, 0.0585], ["H", "4e", 0.4799, 0.7137, 0.2321], ["S", "4e", 0.1632, 0.6748, 0.0427]], "relaxed_in": "r²SCAN+rVV10", "starting_structure": "a measured one from the Crystallography Open Database"}}, "values": {"exfoliation_energy_meV_per_Å2": 53.6, "exfoliation_energy_meV_per_atom": 53, "exfoliation_energy_without_relaxing_the_layer_meV_per_Å2": 66.2, "layer_band_gap_eV": 0.59, "layer_gap_is_direct": null, "layer_least_direct_gap_within_one_spin_eV": 0.59, "layer_least_direct_gap_at": "a point 0.5 of the way from Γ to Y", "layer_band_gap_hse06_eV": 3.0, "layer_ionisation_energy_eV": 4.56, "layer_electron_affinity_eV": 3.97, "layer_magnetic_order": "ferromagnetic", "layer_net_moment_μB_per_formula_unit": 6.0, "layer_thickness_between_outermost_nuclei_Å": 12.56, "layer_strain_when_freed_percent": {"least": -0.4, "greatest": 0.4}, "layer_spacing_in_the_crystal_Å": 10.6, "shortest_contact_between_layers_Å": 2.19}, "ground_state": {"method": "r²SCAN+rVV10", "program": "dft", "energy_above_hull_meV_per_atom": 100, "magnetic_order": "ferromagnetic", "kind_of_order_is_decided_in_this_method": false}, "notes_on_the_results": {"notes": ["The layer changes its shape when it's freed, with atoms moving by up to 2.3 Å.", "The layer's gap comes out indirect, with its valence top at Y and its conduction bottom at Γ, but by under 0.1 eV, too little for the method to settle.", "In HSE06, by the DFT code, at the same positions and without spin–orbit coupling, the layer's gap is 3.00 eV. The crystal's gap in HSE06 is 1.83 eV.", "The layer's energy falls unusually far as it relaxes. That may mean that its electrons have settled in another state than the crystal's, and then its values are false.", "The remaining notes are on the crystal's structure and ground state.", "Its Eu has a moment of about 6 μB, which marks it as trivalent, or nearly so. The real trivalent ion has no moment in its ground state, since its orbital moment, which is left out here, cancels its spin. r²SCAN+rVV10 also puts its one empty majority-spin 4f level at or just above the Fermi level, which closes any real gap or makes it far too narrow.", "The magnetic order is undecided, since the lowest states are too close to rank with confidence.", "The ground state's Fermi level lies about 0.2 eV below a gap of about 3.7 eV, with 4 holes between them for every 80 atoms. A functional without exact exchange, or a high symmetry, can spread out a carrier that the real crystal traps. r²SCAN puts europium's filled 4f states too high, which often closes a gap, and then makes its magnetic order unreliable. In that functional the crystal's electrons nearly fill whole bands, so the real one may well be a semiconductor.", "r²SCAN+rVV10 can choose the wrong magnetic order in a metal."]}, "run_times": {"this_property": ["r²SCAN+rVV10 single point, 5 runs (80 atoms, spin-polarised): from 64 s (15 k-points, cell with vacuum) to 9.2 min (315 k-points) on 16 vCPUs, summing to 20 min.", "r²SCAN+rVV10 relaxation in a fixed cell, 4 runs (80 atoms, 45 k-points, spin-polarised, cell with vacuum): from 4.3 min (9 steps) to 15 min (30 steps) on 16 vCPUs (AMD EPYC), summing to 35 min.", "r²SCAN+rVV10 single point with band energies, 2 runs (80 atoms, 15 k-points, spin-polarised, cell with vacuum): 5.9 min (bands at 49 k-points) and 7.2 min (bands at 45 k-points) on 16 vCPUs (Intel Xeon).", "HSE06 single point with band energies, 2 runs (80 atoms, spin-polarised): 1.9 min (12 k-points, bands at 1 k-point) and 2.6 min (4 k-points, bands at 3 k-points, cell with vacuum) on 32 vCPUs.", "Together these used 20 vCPU-hours."]}}